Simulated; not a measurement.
{"material": "Sc on α-Ga₂O₃(0001)", "family": "contacts to zinc oxide and gallium oxide", "design": {"semiconductor": "alpha-Ga2O3", "face": "(0001)", "contact": "Sc"}, "name": "Sc on α-Ga₂O₃(0001)", "semiconductor": "alpha-Ga2O3", "semiconductor_face": "(0001)", "contact": "Sc", "contact_structure": "hcp", "contact_space_group": "P6_3/mmc", "spin": "none, so any magnetic order is left out", "terminating_element": null, "segregated_element": null, "method": "Periodic cells of alternating semiconductor and contact, each with two interfaces and its own orientation of the contact, which takes the strain. The learned potential PET-MAD chose each cell's endings and arrangement. Our DFT code then relaxed all but the semiconductor's middle in r²SCAN (PAW, 480 eV). A barrier joins r²SCAN's Fermi level to the bulk's HSE06 band edges through the electrostatic potential in that middle, with spin–orbit coupling in the valence edge. It and the interface energy are means of the cell's two interfaces. The interface energy is against the bulk semiconductor and the strained contact, whose strain energy is the learned potential's, at the chemical potentials given, which are in the middle of any range that is left free, and against the pure element for any added atoms. That with no reservoir has each cell at the potentials that favour it least, of those that the two crystals allow. A relaxation has settled once its forces are under 0.12 eV/Å and the next step promises under 0.03 eV, or once they are under 0.35 eV/Å and two steps have gained under 0.03 eV.", "check_against_measurements": {"summary": "This method failed its comparison with measurements on such contacts. Against published electron barriers of 28 contacts on ZnO and β-Ga₂O₃, it was 0.57 eV off (root mean square), and 0.28 eV too low on average. The difference between two contacts was 0.75 eV off, which is worse than the 0.25 eV of predicting none, as it makes barriers vary with the metal far more than measured ones do. Compounds and interface energies are unchecked. That comparison came before the search was made to favour stoichiometric faces, and a rerun of most of its cases was still worse than predicting none. The calculated gaps of ZnO and β-Ga₂O₃ are only 2.50 and 4.19 eV, against a measured 3.35 (as quoted in Allen's thesis, University of Canterbury, 2008) and 4.88 (as quoted by Mock et al., Physical Review B 96, 245205, 2017), so hole barriers are probably too low. So these values are this method's, and aren't known to be a real contact's.", "properties": {}}, "notes": ["every interface is clean and at 0 K; the search lets the outer 3 to 4 Å of each crystal mix, which for a reactive metal can take up most or all of the contact, as that may be only 11 Å thick", "the search is short and can miss the lowest arrangement, and the barriers have no image lowering or band bending", "the k-mesh is shifted to leave out the zone's centre, so states at a band's very edge aren't sampled; a negative barrier means that the Fermi level lies in the band, and its size is rough", "VASP supplied the band edges' small steps from the k-mesh to the true extrema, and the spin–orbit shift", "in choosing the cells, any more or less O than a stoichiometric face has was priced at whichever end of the semiconductor's range of chemical potentials favours it least"], "caution": "Some of these results are doubtful; see the notes after them.", "electron_barrier_eV": 0.24, "hole_barrier_eV": 4.38, "hse06_band_gap_eV": 4.62, "interface_energy_J_per_m2": -8.53, "interface_energy_with_no_reservoir_J_per_m2": -6.18, "values_are": "means over the cells", "cells_without_a_result": 0, "barrier_standard_error_eV": 0.73, "barrier_standard_error_is": "from the difference between a cell's two interfaces", "chemical_potentials_against_the_elements_eV": {"Ga": -2.59, "O": -1.72, "Sc": 0.0}, "cells": [{"contact_face": "(0001)", "contact_strains_percent": [-2.0, -2.0], "area_angstrom2": 64.5, "formula": "Ga54O92Sc44", "electron_barrier_eV": 0.24, "hole_barrier_eV": 4.38, "interface_energy_J_per_m2": -8.53, "rough_electron_barriers_at_the_semiconductors_upper_and_lower_faces_from_the_field_in_its_middle_eV": [0.97, -0.49], "depth_of_the_deepest_atom_whose_bonding_differs_from_the_bulks_angstrom": 5.1, "k_mesh": [4, 4, 1], "largest_force_eV_per_angstrom": 0.218, "relaxation_settled": false, "thickest_mixed_layer_angstrom": 5.0, "contact_atoms": 44, "contact_atoms_over_3.6_angstrom_from_the_semiconductors": 14, "structure_from_the_learned_potential": {"lattice_angstrom": [[0.0, 8.633, 0.0], [-7.476, -4.317, 0.0], [-0.82, 0.608, 37.411]], "species": ["O", "Sc", "Sc", "Sc", "Sc", "Sc", "Sc", "Sc", "O", "O", "O", "O", "O", "O", "Sc", "Sc", "Sc", "Sc", "Sc", "Sc", "Sc", "O", "O", "O", "O", "Ga", "Ga", "Ga", "Ga", "Ga", "Ga", "O", "O", "O", "O", "O", "O", "O", "O", "O", "Ga", "Ga", "Ga", "Ga", "Ga", "Ga", "O", "O", "O", "O", "O", "O", "O", "O", "O", "Ga", "Ga", "Ga", "Ga", "Ga", "Ga", "O", "O", "O", "O", "O", "O", "O", "O", "O", "Ga", "Ga", "Ga", "Ga", "Ga", "Ga", "O", "O", "O", "O", "O", "O", "O", "O", "O", "Ga", "Ga", "Ga", "Ga", "Ga", "Ga", "O", "O", "O", "O", "O", "O", "O", "O", "O", "Ga", "Ga", "Ga", "Ga", "Ga", "Ga", "O", "O", "O", "O", "O", "O", "O", "O", "O", "Ga", "Ga", "Ga", "Ga", "Ga", "Ga", "O", "O", "O", "O", "O", "O", "O", "O", "O", "Ga", "Ga", "Ga", "Ga", "Ga", "Ga", "O", "O", "O", "O", "O", "O", "O", "O", "Ga", "Ga", "Sc", "O", "Sc", "Ga", "Ga", "Ga", "Ga", "O", "O", "O", "Sc", "Sc", "Sc", "Sc", "Sc", "Sc", "Sc", "O", "O", "O", "O", "O", "O", "Sc", "Sc", "Sc", "Sc", "Sc", "Sc", "Sc", "Sc", "Sc", "Sc", "Sc", "Sc", "Sc", "Sc", "Sc", "Sc", "Sc", "Sc", "Sc", "Sc", "Sc"], "cartesian_positions_angstrom": [[-4.143, 1.241, -13.837], [-3.33, 4.973, -13.636], [-2.279, 1.95, -13.542], [-0.178, 4.334, -13.49], [-6.503, -3.069, -13.475], [-4.389, -0.699, -13.402], [-1.278, 7.326, -13.392], [-5.527, 2.56, -13.369], [-2.384, 1.69, -11.474], [-7.417, 0.214, -11.42], [-6.58, -3.235, -11.4], [-4.375, -0.465, -11.299], [-1.25, 7.478, -11.255], [-5.654, 2.446, -11.198], [-1.82, 3.656, -10.855], [-6.206, -1.306, -10.592], [-5.104, 4.318, -10.49], [-3.071, 6.786, -10.492], [-0.885, 0.776, -10.452], [-4.065, 1.392, -10.383], [-7.467, 1.873, -10.252], [-0.501, 2.621, -9.722], [-1.912, 5.337, -9.574], [-3.532, 3.316, -9.572], [-4.777, -2.575, -9.371], [0.036, 8.371, -8.138], [-5.092, 0.225, -8.165], [-2.563, 4.241, -8.11], [-2.473, 1.223, -7.77], [0.001, 5.756, -7.523], [-5.016, -2.765, -7.48], [-1.745, 2.923, -6.998], [-4.096, 4.33, -6.951], [-6.749, -2.976, -6.92], [-4.18, -1.25, -6.856], [-1.807, 5.564, -6.752], [-4.238, 1.339, -6.763], [-1.472, -0.088, -6.748], [-6.516, -0.042, -6.722], [-6.687, 3.012, -6.634], [-0.055, 2.829, -5.961], [-2.509, -1.438, -5.892], [-4.935, 2.889, -5.888], [-5.01, 0.0, -5.288], [-7.478, -4.36, -5.264], [-2.454, 4.361, -5.249], [-3.256, -0.124, -4.526], [-0.772, 1.558, -4.574], [-3.432, 2.9, -4.572], [-5.715, 4.207, -4.527], [-3.28, 5.894, -4.543], [-5.964, -1.474, -4.546], [-0.736, 4.17, -4.536], [-5.731, 1.575, -4.49], [-0.998, 7.161, -4.496], [-2.492, 1.439, -3.657], [-4.984, -2.878, -3.657], [0.0, 5.755, -3.657], [0.0, 2.878, -3.064], [-2.492, -1.439, -3.064], [-4.984, 2.878, -3.064], [-6.72, 0.128, -2.24], [-1.736, 2.75, -2.24], [-6.498, -2.878, -2.24], [-1.736, 0.128, -2.24], [-4.228, -1.567, -2.24], [-1.513, 5.755, -2.24], [-4.228, 4.445, -2.24], [-6.72, 2.75, -2.24], [-4.005, 1.439, -2.24], [-4.984, 0.0, -1.417], [-7.476, -4.316, -1.417], [-2.492, 4.316, -1.417], [-2.492, 1.439, -0.823], [-4.984, 5.755, -0.823], [-7.476, 1.439, -0.823], [-0.757, 1.311, 0.0], [-5.741, -1.311, 0.0], [-0.979, 4.316, 0.0], [-3.249, 5.627, 0.0], [-0.757, 7.322, 0.0], [-3.471, 0.0, 0.0], [-5.741, 1.311, 0.0], [-3.249, 3.006, 0.0], [-5.963, 4.316, 0.0], [0.0, 2.878, 0.823], [-2.492, -1.439, 0.823], [-4.984, 2.878, 0.823], [-4.984, 0.0, 1.417], [-7.476, -4.316, 1.417], [-2.492, 4.316, 1.417], [-4.228, 1.567, 2.24], [-6.72, -0.128, 2.24], [-4.005, -1.439, 2.24], [-6.72, -2.75, 2.24], [-1.736, -0.128, 2.24], [-6.498, 2.878, 2.24], [-1.736, 5.884, 2.24], [-4.228, 4.188, 2.24], [-1.513, 2.878, 2.24], [-2.492, 1.439, 3.064], [-4.984, -2.878, 3.064], [0.0, 5.755, 3.064], [0.0, 2.878, 3.657], [-2.492, -1.439, 3.657], [-4.984, 2.878, 3.657], [-5.718, -1.537, 4.513], [-3.248, 0.12, 4.526], [-5.971, 1.45, 4.513], [-0.782, 7.055, 4.497], [-5.7, 4.462, 4.475], [-0.982, 1.436, 4.513], [-3.25, 2.717, 4.496], [-0.762, 4.443, 4.525], [-3.448, 5.774, 4.549], [-4.981, 0.037, 5.31], [-7.44, -4.325, 5.221], [-2.507, 4.277, 5.219], [-2.478, 1.412, 5.924], [-4.938, -2.804, 5.911], [-0.056, 5.752, 5.919], [-6.71, -2.948, 6.635], [-6.805, 3.046, 6.633], [-4.005, 4.272, 6.693], [-6.525, 0.016, 6.783], [-4.202, 1.372, 6.775], [-1.695, 3.039, 6.771], [-1.601, 0.016, 6.859], [-4.191, -1.3, 6.916], [-1.682, 5.667, 6.953], [-5.143, 2.914, 7.496], [-7.402, -1.468, 7.566], [-2.441, 7.22, 7.897], [-2.584, 4.304, 7.968], [-0.032, 0.12, 8.033], [-4.969, 0.109, 8.15], [-5.749, 4.301, 8.7], [-5.714, 1.691, 8.83], [-0.616, 1.7, 8.941], [-5.953, -1.242, 9.123], [-3.21, 5.813, 9.092], [-0.916, 7.533, 9.176], [-3.409, -0.017, 9.352], [-2.818, 3.22, 9.478], [-5.075, -2.88, 9.629], [-7.058, 2.253, 10.024], [-2.155, 1.441, 10.114], [-0.507, 4.901, 10.219], [-2.44, 4.757, 10.808], [-6.714, -0.58, 11.052], [-4.133, -0.398, 11.189], [-5.588, 4.479, 11.632], [-5.176, 1.91, 11.651], [-1.696, 0.966, 12.206], [-1.745, 3.498, 12.353], [-2.338, 6.099, 12.387], [-0.081, 1.832, 13.172], [-2.138, -0.694, 13.3], [-3.137, 2.384, 13.318], [-5.352, -0.05, 13.474], [-4.113, 5.622, 13.563], [-1.018, 4.948, 13.572], [-6.29, 3.106, 13.737], [-0.336, 0.033, 14.624], [-3.433, 0.607, 14.671], [-5.622, -1.9, 14.681], [-4.53, 3.723, 14.757], [-6.717, 1.216, 14.805], [-2.402, 6.207, 14.9], [-1.702, 1.177, 16.004], [-7.008, -0.625, 16.023], [-6.003, 5.001, 16.037], [-4.871, 1.844, 16.046], [-3.828, -1.22, 16.049], [-0.652, 6.741, 16.08], [-2.837, 4.33, 16.103], [-4.207, 5.565, 18.651], [-5.263, 0.012, 18.647], [-7.406, -2.466, 18.642], [-2.055, -0.615, 18.651], [-6.334, 3.092, 18.662], [-0.987, 4.934, 18.669], [-3.138, 2.459, 18.666], [-5.982, 4.93, 21.314], [-7.031, -0.648, 21.329], [-1.692, 1.229, 21.356], [-3.827, -1.227, 21.318], [-0.666, 6.804, 21.372], [-2.746, 4.325, 21.266], [-4.949, 1.855, 21.42]]}, "structure_relaxed_in_r2scan": {"lattice_angstrom": [[0.0, 8.633, 0.0], [-7.476, -4.317, 0.0], [-1.109, 0.817, 37.692]], "species": ["O", "Sc", "Sc", "Sc", "Sc", "Sc", "Sc", "Sc", "O", "O", "O", "O", "O", "O", "Sc", "Sc", "Sc", "Sc", "Sc", "Sc", "Sc", "O", "O", "O", "O", "Ga", "Ga", "Ga", "Ga", "Ga", "Ga", "O", "O", "O", "O", "O", "O", "O", "O", "O", "Ga", "Ga", "Ga", "Ga", "Ga", "Ga", "O", "O", "O", "O", "O", "O", "O", "O", "O", "Ga", "Ga", "Ga", "Ga", "Ga", "Ga", "O", "O", "O", "O", "O", "O", "O", "O", "O", "Ga", "Ga", "Ga", "Ga", "Ga", "Ga", "O", "O", "O", "O", "O", "O", "O", "O", "O", "Ga", "Ga", "Ga", "Ga", "Ga", "Ga", "O", "O", "O", "O", "O", "O", "O", "O", "O", "Ga", "Ga", "Ga", "Ga", "Ga", "Ga", "O", "O", "O", "O", "O", "O", "O", "O", "O", "Ga", "Ga", "Ga", "Ga", "Ga", "Ga", "O", "O", "O", "O", "O", "O", "O", "O", "O", "Ga", "Ga", "Ga", "Ga", "Ga", "Ga", "O", "O", "O", "O", "O", "O", "O", "O", "Ga", "Ga", "Sc", "O", "Sc", "Ga", "Ga", "Ga", "Ga", "O", "O", "O", "Sc", "Sc", "Sc", "Sc", "Sc", "Sc", "Sc", "O", "O", "O", "O", "O", "O", "Sc", "Sc", "Sc", "Sc", "Sc", "Sc", "Sc", "Sc", "Sc", "Sc", "Sc", "Sc", "Sc", "Sc", "Sc", "Sc", "Sc", "Sc", "Sc", "Sc", "Sc"], "cartesian_positions_angstrom": [[-3.999, 1.165, -13.744], [-3.178, 4.902, -13.668], [-2.132, 1.858, -13.492], [-0.026, 4.285, -13.439], [-6.409, -3.121, -13.441], [-4.263, -0.761, -13.337], [-1.135, 7.283, -13.343], [-5.4, 2.492, -13.321], [-2.276, 1.639, -11.46], [-7.256, 0.12, -11.438], [-6.372, -3.208, -11.441], [-4.243, -0.541, -11.262], [-1.115, 7.417, -11.29], [-5.514, 2.405, -11.233], [-1.706, 3.616, -10.857], [-6.072, -1.337, -10.474], [-4.971, 4.27, -10.465], [-2.913, 6.753, -10.424], [-0.72, 0.722, -10.519], [-3.949, 1.349, -10.382], [-7.337, 1.816, -10.291], [-0.381, 2.56, -9.715], [-1.764, 5.242, -9.542], [-3.414, 3.248, -9.542], [-4.648, -2.597, -9.312], [0.332, 8.19, -8.35], [-4.916, 0.202, -8.074], [-2.48, 4.15, -8.101], [-2.13, 1.025, -7.97], [0.046, 5.766, -7.53], [-4.988, -2.838, -7.451], [-1.67, 2.835, -7.032], [-4.004, 4.295, -6.886], [-6.693, -2.998, -6.81], [-4.179, -1.311, -6.791], [-1.753, 5.539, -6.748], [-4.265, 1.287, -6.655], [-1.508, -0.089, -6.607], [-6.52, -0.046, -6.722], [-6.655, 3.017, -6.617], [-0.032, 2.829, -5.964], [-2.493, -1.454, -5.865], [-4.918, 2.857, -5.88], [-4.996, 0.025, -5.276], [-7.48, -4.332, -5.35], [-2.454, 4.352, -5.277], [-3.273, -0.149, -4.436], [-0.754, 1.58, -4.524], [-3.424, 2.907, -4.532], [-5.706, 4.2, -4.507], [-3.267, 5.88, -4.521], [-5.945, -1.445, -4.499], [-0.75, 4.168, -4.509], [-5.738, 1.582, -4.435], [-0.979, 7.168, -4.46], [-2.492, 1.439, -3.657], [-4.984, -2.878, -3.657], [0.0, 5.755, -3.657], [0.0, 2.878, -3.064], [-2.492, -1.439, -3.064], [-4.984, 2.878, -3.064], [-6.72, 0.128, -2.24], [-1.736, 2.75, -2.24], [-6.498, -2.878, -2.24], [-1.736, 0.128, -2.24], [-4.228, -1.567, -2.24], [-1.513, 5.755, -2.24], [-4.228, 4.445, -2.24], [-6.72, 2.75, -2.24], [-4.005, 1.439, -2.24], [-4.984, 0.0, -1.417], [-7.476, -4.316, -1.417], [-2.492, 4.316, -1.417], [-2.492, 1.439, -0.823], [-4.984, 5.755, -0.823], [-7.476, 1.439, -0.823], [-0.757, 1.311, 0.0], [-5.741, -1.311, 0.0], [-0.979, 4.316, 0.0], [-3.249, 5.627, 0.0], [-0.757, 7.322, 0.0], [-3.471, 0.0, 0.0], [-5.741, 1.311, 0.0], [-3.249, 3.006, 0.0], [-5.963, 4.316, 0.0], [0.0, 2.878, 0.823], [-2.492, -1.439, 0.823], [-4.984, 2.878, 0.823], [-4.984, 0.0, 1.417], [-7.476, -4.316, 1.417], [-2.492, 4.316, 1.417], [-4.228, 1.567, 2.24], [-6.72, -0.128, 2.24], [-4.005, -1.439, 2.24], [-6.72, -2.75, 2.24], [-1.736, -0.128, 2.24], [-6.498, 2.878, 2.24], [-1.736, 5.884, 2.24], [-4.228, 4.188, 2.24], [-1.513, 2.878, 2.24], [-2.492, 1.439, 3.064], [-4.984, -2.878, 3.064], [0.0, 5.755, 3.064], [0.0, 2.878, 3.657], [-2.492, -1.439, 3.657], [-4.984, 2.878, 3.657], [-5.721, -1.553, 4.459], [-3.247, 0.131, 4.466], [-5.971, 1.433, 4.445], [-0.778, 7.041, 4.464], [-5.718, 4.454, 4.457], [-0.979, 1.443, 4.488], [-3.237, 2.744, 4.47], [-0.78, 4.443, 4.491], [-3.456, 5.75, 4.506], [-4.984, 0.024, 5.31], [-7.466, -4.334, 5.274], [-2.502, 4.287, 5.266], [-2.47, 1.41, 5.93], [-4.945, -2.816, 5.904], [-0.058, 5.74, 5.921], [-6.707, -2.986, 6.61], [-6.787, 3.014, 6.616], [-4.008, 4.256, 6.7], [-6.548, -0.004, 6.668], [-4.215, 1.39, 6.669], [-1.71, 3.029, 6.81], [-1.503, -0.009, 6.737], [-4.154, -1.289, 6.749], [-1.72, 5.642, 6.907], [-5.157, 2.894, 7.498], [-7.375, -1.504, 7.57], [-2.431, 7.263, 7.871], [-2.615, 4.306, 8.02], [-0.031, 0.068, 8.104], [-4.908, 0.087, 8.111], [-5.739, 4.262, 8.752], [-5.664, 1.639, 8.792], [-0.712, 1.628, 8.92], [-5.958, -1.263, 8.848], [-3.284, 5.846, 9.033], [-0.82, 7.357, 9.146], [-3.208, 0.076, 8.939], [-2.793, 3.341, 9.645], [-5.185, -2.792, 9.559], [-6.948, 2.107, 10.098], [-2.27, 1.394, 10.105], [-0.594, 4.86, 10.512], [-2.524, 5.039, 10.826], [-6.952, -0.483, 11.725], [-4.2, -0.986, 11.778], [-6.026, 5.663, 11.78], [-5.17, 1.532, 11.768], [-1.9, 1.448, 12.678], [-2.811, 4.478, 12.826], [-0.908, 6.913, 12.81], [-0.18, 1.952, 13.744], [-2.241, -0.407, 13.596], [-3.343, 2.593, 13.553], [-5.522, 0.033, 14.016], [-4.294, 5.649, 13.887], [-1.141, 5.209, 13.831], [-6.585, 3.162, 13.48], [-0.472, 0.122, 14.906], [-3.65, 0.794, 14.984], [-5.833, -1.82, 15.056], [-4.839, 3.809, 14.844], [-6.866, 1.52, 15.008], [-2.577, 6.377, 15.002], [-1.959, 1.328, 16.348], [-7.229, -0.469, 16.38], [-6.195, 5.085, 16.293], [-5.092, 2.018, 16.246], [-4.029, -1.107, 16.338], [-0.842, 6.938, 16.347], [-2.969, 4.466, 16.453], [-4.405, 5.706, 18.963], [-5.451, 0.162, 18.959], [-7.609, -2.305, 18.976], [-2.24, -0.478, 18.951], [-6.523, 3.237, 18.996], [-1.163, 5.098, 18.981], [-3.346, 2.591, 18.997], [-6.135, 5.059, 21.591], [-7.179, -0.514, 21.643], [-1.859, 1.377, 21.622], [-3.987, -1.069, 21.558], [-0.834, 6.968, 21.699], [-2.897, 4.446, 21.477], [-5.13, 1.998, 21.763]]}}], "notes_on_the_results": {"notes": ["in cell 1 one or more of the contact's atoms have at least four O neighbours, as in their oxide, which the mixed layer's thickness can miss; the barrier is that of this reacted interface", "in cell 1 the two interfaces together hold much more O than the semiconductor's formula gives, as the search could add and remove atoms; a real contact with less O to draw on could have another barrier", "the relaxation of cell 1 stopped before it had settled, so those values aren't a fully relaxed interface's", "at electron barriers under 0.27 eV the Fermi level is inside r²SCAN's own conduction band, whose electrons may hold the barrier up", "in its cell the two crystals have mixed, so the interface isn't abrupt: the barrier there is that of the mixed layer found, and not of the contact's own crystal and face, and the interface energy includes the heat of that reaction, as far as this thin cell and short search let it go", "the search could add or remove atoms at the chemical potentials given, as if from a reservoir, and the interface energy includes what that gained; had the two crystals been their only source, with pure elements left over, the same cells would give −6.18 J/m², or less if those elements reacted in turn"]}, "run_times": ["structure search with the learned potential PET-MAD (190 atoms): 1,349 s on 16 vCPUs (AMD EPYC).", "r²SCAN relaxation in our DFT code (190 atoms): 1,028 s on 16 vCPUs (Intel Xeon).", "r²SCAN single point in our DFT code (190 atoms): 1,578 s on 16 vCPUs (Intel Xeon)."]}